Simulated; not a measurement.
{"formula": "Ba3In2Si2", "space_group": "Immm", "property": "relaxed structure and formation energy", "method": {"name": "r²SCAN", "program": "dft", "known_error": "On alloys and other crystals with few anions or none in our tests, it missed measured formation enthalpies by 0.05 eV per atom and volumes by 1.5% on average. Its competing phases and elements may have used any of our builds. Put on one zero, their energies agreed within 0.13 meV per atom in nine of ten, but about one magnetic run in fifty ended in another state."}, "notes": ["A learned potential took the relaxation's first steps, and DFT finished it. No distortion of lower symmetry was looked for, except any that an order of spins or orbitals brings, so the crystal may be unstable against one.", "The hull is built from a list of measured and predicted phases of these elements, in the same method. Most of those were relaxed by a learned potential and then loosely by DFT, which in a few left the potential's cell as it was.", "The states at the Fermi level are averaged over about 0.1 eV.", "A label such as Ba1 counts that element's sites, in the structure's order.", "The formation energy is relative to bcc Ba, tetragonal In and diamond Si.", "Our list of phases has no other structure of this formula, so none was compared."], "values": {"formation_energy_eV_per_atom": -0.524, "energy_above_hull_meV_per_atom": 61, "cohesive_energy_eV_per_atom": 3.42, "band_gap_eV": 0.0, "states_at_fermi_level_per_eV_per_atom": 0.38, "unenhanced_sommerfeld_coefficient_mJ_per_K2_per_mol_of_atoms": 0.91, "density_g_per_cm3": 4.86, "volume_Å3_per_atom": 34.08, "magnetic_order": "none", "dimensions_of_bonding": 3, "is_polar": false, "nearest_neighbours_Å": {"In–Si": 2.69, "Ba–Si": 3.54, "Ba–In": 3.55}, "neighbours": {"Ba1": "8 In at 3.69 Å, 4 Si at 3.89 Å and 6 Ba (4 at 4.45 and 2 at 4.47 Å)", "Ba2": "5 Si (4 at 3.54 and 1 at 3.58 Å), 2 In at 3.55 Å and 8 Ba (4 at 4.32, 2 at 4.45 and 2 at 4.47 Å)", "In": "2 Si at 2.69 Å, 1 In at 2.81 Å and 6 Ba (2 at 3.55 and 4 at 3.69 Å)", "Si": "2 In at 2.69 Å (112° apart) and 7 Ba (4 at 3.54, 1 at 3.58 and 2 at 3.89 Å)"}, "lowest_mixture_of_other_formulas": [{"formula": "BaSi", "space_group": "Cmcm", "share_of_atoms": 0.571, "formation_energy_eV_per_atom": -0.531, "structure_is_from": "the Materials Project"}, {"formula": "BaIn2", "space_group": "Imma", "share_of_atoms": 0.429, "formation_energy_eV_per_atom": -0.655, "structure_is_from": "the Materials Project"}], "energy_above_that_mixture_meV_per_atom": 61}, "structure": {"cell": {"a": 4.471, "b": 5.164, "c": 20.664}, "sites": [["Ba", "2a", 0, 0, 0], ["Ba", "4j", 0.5, 0, 0.1861], ["In", "4i", 0, 0, 0.4319], ["Si", "4j", 0.5, 0, 0.3595]], "relaxed_in": "r²SCAN", "before_relaxation": {"source": "a calculated one from the Open Quantum Materials Database", "space_group": "Immm", "cell": {"a": 4.484, "b": 5.14, "c": 20.843}, "sites": [["Ba", "2a", 0, 0, 0], ["Ba", "4j", 0.5, 0, 0.1865], ["In", "4i", 0, 0, 0.4314], ["Si", "4j", 0.5, 0, 0.3584]]}}, "notes_on_the_results": {"notes": ["The relaxed crystal is itself among the listed phases, one built by analogy with a form of Ba₃Al₂Si₂.", "No lower state came from starting with parallel or opposed spins."]}, "run_times": {"relaxation_and_ground_state": ["The learned potential PET-MAD, first guess at the structure, which DFT may not use (7 atoms): 16 s on 4 vCPUs (AMD EPYC).", "r²SCAN single point, 9 runs: from 9 s (7 atoms, 128 k-points, light settings) to 23 s (7 atoms, 128 k-points, spin-polarised, light settings) on 4 vCPUs (AMD EPYC), summing to 2.5 min.", "r²SCAN single point (14 atoms, 64 k-points, spin-polarised, light settings): 13 s on 16 vCPUs (AMD EPYC).", "r²SCAN relaxation (7 atoms, 160 k-points, 5 steps): 9 s on 16 vCPUs (AMD EPYC).", "r²SCAN single point with band energies (7 atoms, 240 k-points, bands at 220 k-points): 8 s on 16 vCPUs (AMD EPYC).", "Together these used 19 vCPU-minutes."]}}